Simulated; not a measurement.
{"series": "A molecule breaks one of a surface atom's bonds (the etchant: H₂O; the proton's relay: NH₃; the atom's end groups: (OH)₂; the atom's bonds to the solid: 2; the earlier steps: 1 × H₂O; the kind of bond: one to the solid)", "what_changes": "the surface and its site, and where an atom has unlike bonds the one that breaks", "about": "These values are gathered from the members' own records, and the series may have further members that aren't given here. A pair of members is compared in the methods that have both. The methods disagree on it if two put it in opposite orders, each by more than any stated margin, and it's otherwise too close to tell if one is within that margin. Signs are counted likewise. A percentage is null where the mean size is within the margin. Agreement between methods doesn't show that they're right.", "quantities": [{"quantity": "the adsorption energy, in eV", "methods_and_checks": ["Plane-wave PAW DFT on slabs in the DFT code, with no zero-point terms. A learned potential proposed the structures, r²SCAN+rVV10 converged them, and any other method is a single point on those. Where 17 saddles from the same search were set against experiments, mostly for small molecules on silicon and metals, r²SCAN+rVV10's energy from the gas was off by 0.38 eV on average (70% of their mean size), and too low in 16. Against seven measured activation energies of eliminations from silanes, halodisilanes and germanes in the gas, r²SCAN+rVV10 with zero-point terms was off by 0.18 eV on average (8%), and missed our mark on the changes between like reactions (0.28 eV off, or about 100% of their mean size). On those molecules ωB97M-V (7%) and CCSD(T) (5%) met our marks. The highest step of one atom's removal didn't predict the measured activation energies of eight whole etches of Si and SiO₂, and missed our mark. Three of those, all by halogens or their atoms, had a stage for which no path to a stable product was found, and the other five were off by 0.8 eV on average (about 80%). RPBE has no dispersion term, so can put a state that dispersion binds, as it does a large adsorbed molecule, far too high. The methods' agreement is therefore also counted without it. A value “on a cluster” is a hybrid's on the slab, corrected to the named method on a cluster that is cut from it, and so isn't independent of that hybrid's."], "members": [{"member": "Si(100)-(2×1), with one H on each dimer atom; site 1; (*Si)₂Si(OH)₂; bond to *Si (a back bond)", "note": "Its own record lists a doubt.", "r²SCAN+rVV10": -1.05, "CCSD(T) on a cluster": -0.95, "HSE06-D3(BJ)": -1.03, "rev-vdW-DF2": -1.01, "RPBE": -0.44, "ωB97M-V on a cluster": -0.97}, {"member": "Si(111), with one H on each top Si atom; site 1; (*Si)₂Si(OH)₂; bond to *Si (a back bond)", "note": "Its own record lists a doubt.", "r²SCAN+rVV10": -0.98, "CCSD(T) on a cluster": -0.89, "HSE06-D3(BJ)": -0.98, "rev-vdW-DF2": -0.97, "RPBE": -0.43, "ωB97M-V on a cluster": -0.92}, {"member": "β-Si₃N₄(0001) with 6.0 NH₂ and 6.0 NH per nm²; site 1; (*N)₂Si(OH)₂; bond to *N (a back bond)", "note": "Its own record lists a doubt. Its path starts with one bond already parted, for which no saddle was located. In its product the site's dative bond has parted too.", "r²SCAN+rVV10": -1.02, "CCSD(T) on a cluster": -0.92, "HSE06-D3(BJ)": -0.97, "rev-vdW-DF2": -0.91, "RPBE": -0.23, "ωB97M-V": -0.93}], "agreement": {"margin": 0.03, "all methods but CCSD(T) on a cluster and RPBE and ωB97M-V on a cluster": {"on_each_member's_sign": {"agree": 3, "disagree": 0}, "on_each_pair's_order": {"agree": 1, "disagree": 1, "too_close_to_tell": 1}}, "all methods": {"on_each_member's_sign": {"agree": 3, "disagree": 0}, "on_each_pair's_order": {"agree": 0, "disagree": 1, "too_close_to_tell": 2}}, "HSE06-D3(BJ) against r²SCAN+rVV10": {"on_each_member's_sign": {"agree": 3, "disagree": 0}, "on_each_pair's_order": {"agree": 1, "disagree": 0, "too_close_to_tell": 2}, "mean_difference": 0.0233, "mean_absolute_difference_as_percent_of_the_mean_size": 2.3, "mean_absolute_difference_in_changes_between_members_as_percent_of_their_mean_size": 71.4}, "rev-vdW-DF2 against r²SCAN+rVV10": {"on_each_member's_sign": {"agree": 3, "disagree": 0}, "on_each_pair's_order": {"agree": 1, "disagree": 1, "too_close_to_tell": 1}, "mean_difference": 0.0533, "mean_absolute_difference_as_percent_of_the_mean_size": 5.2, "mean_absolute_difference_in_changes_between_members_as_percent_of_their_mean_size": 142.9}, "CCSD(T) on a cluster against r²SCAN+rVV10": {"on_each_member's_sign": {"agree": 3, "disagree": 0}, "on_each_pair's_order": {"agree": 1, "disagree": 0, "too_close_to_tell": 2}, "mean_difference": 0.0967, "mean_absolute_difference_as_percent_of_the_mean_size": 9.5, "mean_absolute_difference_in_changes_between_members_as_percent_of_their_mean_size": 14.3}, "RPBE against r²SCAN+rVV10": {"on_each_member's_sign": {"agree": 3, "disagree": 0}, "on_each_pair's_order": {"agree": 0, "disagree": 1, "too_close_to_tell": 2}, "mean_difference": 0.65, "mean_absolute_difference_as_percent_of_the_mean_size": 63.9, "mean_absolute_difference_in_changes_between_members_as_percent_of_their_mean_size": 342.9}, "ωB97M-V on a cluster against r²SCAN+rVV10": {"on_each_member's_sign": {"agree": 2, "disagree": 0}, "on_each_pair's_order": {"agree": 1, "disagree": 0}, "mean_difference": 0.07, "mean_absolute_difference_as_percent_of_the_mean_size": 6.9, "mean_absolute_difference_in_changes_between_members_as_percent_of_their_mean_size": 28.6}}}, {"quantity": "the reaction energy, in eV", "methods_and_checks": ["Plane-wave PAW DFT on slabs in the DFT code, with no zero-point terms. A learned potential proposed the structures, r²SCAN+rVV10 converged them, and any other method is a single point on those. Where 17 saddles from the same search were set against experiments, mostly for small molecules on silicon and metals, r²SCAN+rVV10's energy from the gas was off by 0.38 eV on average (70% of their mean size), and too low in 16. Against seven measured activation energies of eliminations from silanes, halodisilanes and germanes in the gas, r²SCAN+rVV10 with zero-point terms was off by 0.18 eV on average (8%), and missed our mark on the changes between like reactions (0.28 eV off, or about 100% of their mean size). On those molecules ωB97M-V (7%) and CCSD(T) (5%) met our marks. The highest step of one atom's removal didn't predict the measured activation energies of eight whole etches of Si and SiO₂, and missed our mark. Three of those, all by halogens or their atoms, had a stage for which no path to a stable product was found, and the other five were off by 0.8 eV on average (about 80%). RPBE has no dispersion term, so can put a state that dispersion binds, as it does a large adsorbed molecule, far too high. The methods' agreement is therefore also counted without it. A value “on a cluster” is a hybrid's on the slab, corrected to the named method on a cluster that is cut from it, and so isn't independent of that hybrid's."], "members": [{"member": "Si(100)-(2×1), with one H on each dimer atom; site 1; (*Si)₂Si(OH)₂; bond to *Si (a back bond)", "note": "Its own record lists a doubt. It's to the lowest product found, which is at another bond or site than the path. The path's own is -0.84 eV in r²SCAN+rVV10.", "r²SCAN+rVV10": -0.91, "CCSD(T) on a cluster": -0.88, "HSE06-D3(BJ)": -0.73, "rev-vdW-DF2": -0.77, "RPBE": -0.3, "ωB97M-V on a cluster": -0.96}, {"member": "Si(111), with one H on each top Si atom; site 1; (*Si)₂Si(OH)₂; bond to *Si (a back bond)", "note": "Its own record lists a doubt.", "r²SCAN+rVV10": -0.79, "CCSD(T) on a cluster": -0.79, "HSE06-D3(BJ)": -0.63, "rev-vdW-DF2": -0.68, "RPBE": -0.26, "ωB97M-V on a cluster": -0.87}, {"member": "β-Si₃N₄(0001) with 6.0 NH₂ and 6.0 NH per nm²; site 1; (*N)₂Si(OH)₂; bond to *N (a back bond)", "note": "Its own record lists a doubt. It's to the lowest product found. The path's own is -1.65 eV in r²SCAN+rVV10. The lowest product also has Si85–N99 parted, which its energy includes.", "r²SCAN+rVV10": -1.68, "CCSD(T) on a cluster": -1.61, "HSE06-D3(BJ)": -1.47, "rev-vdW-DF2": -1.52, "RPBE": -1.49, "ωB97M-V": -1.64}], "agreement": {"margin": 0.03, "all methods but CCSD(T) on a cluster and RPBE and ωB97M-V on a cluster": {"on_each_member's_sign": {"agree": 3, "disagree": 0}, "on_each_pair's_order": {"agree": 3, "disagree": 0}}, "all methods": {"on_each_member's_sign": {"agree": 3, "disagree": 0}, "on_each_pair's_order": {"agree": 3, "disagree": 0}}, "HSE06-D3(BJ) against r²SCAN+rVV10": {"on_each_member's_sign": {"agree": 3, "disagree": 0}, "on_each_pair's_order": {"agree": 3, "disagree": 0}, "mean_difference": 0.183, "mean_absolute_difference_as_percent_of_the_mean_size": 16.3, "mean_absolute_difference_in_changes_between_members_as_percent_of_their_mean_size": 5.6}, "rev-vdW-DF2 against r²SCAN+rVV10": {"on_each_member's_sign": {"agree": 3, "disagree": 0}, "on_each_pair's_order": {"agree": 3, "disagree": 0}, "mean_difference": 0.137, "mean_absolute_difference_as_percent_of_the_mean_size": 12.1, "mean_absolute_difference_in_changes_between_members_as_percent_of_their_mean_size": 5.6}, "CCSD(T) on a cluster against r²SCAN+rVV10": {"on_each_member's_sign": {"agree": 3, "disagree": 0}, "on_each_pair's_order": {"agree": 3, "disagree": 0}, "mean_difference": 0.0333, "mean_absolute_difference_as_percent_of_the_mean_size": 3.0, "mean_absolute_difference_in_changes_between_members_as_percent_of_their_mean_size": 7.9}, "RPBE against r²SCAN+rVV10": {"on_each_member's_sign": {"agree": 3, "disagree": 0}, "on_each_pair's_order": {"agree": 3, "disagree": 0}, "mean_difference": 0.443, "mean_absolute_difference_as_percent_of_the_mean_size": 39.3, "mean_absolute_difference_in_changes_between_members_as_percent_of_their_mean_size": 47.2}, "ωB97M-V on a cluster against r²SCAN+rVV10": {"on_each_member's_sign": {"agree": 2, "disagree": 0}, "on_each_pair's_order": {"agree": 1, "disagree": 0}, "mean_difference": -0.065, "mean_absolute_difference_as_percent_of_the_mean_size": 7.6, "mean_absolute_difference_in_changes_between_members_as_percent_of_their_mean_size": 25.0}}}]}